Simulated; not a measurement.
{"formula": "Tl3DyAs2O6", "space_group": "P-3m1", "property": "relaxed structure and formation energy", "method": {"name": "r²SCAN", "program": "our DFT code", "known_error": "On compounds of trivalent lanthanides with 4f in the core in our tests, it missed measured volumes by 1.5% and five formation enthalpies by 0.1 eV per atom on average. Its competing phases and elements may have used any of our builds. Put on one zero, their energies agreed within 0.13 meV per atom in nine of ten, but about one magnetic run in fifty ended in another state."}, "notes": ["A learned potential took the relaxation's first steps, and DFT finished it. No distortion of lower symmetry was looked for, except any that an order of spins or orbitals brings, so the crystal may be unstable against one.", "The values with spin–orbit coupling rest on a further run, with no atom moved. All the others leave it out. In our tests on six compounds, our DFT code and VASP differed by 0.01 eV per atom on average in the coupling's effect on the formation energy.", "The hull is built from a list of measured and predicted phases of these elements, in the same method. Most of those were relaxed by a learned potential and then loosely by DFT, which in a few left the potential's cell as it was.", "A label such as Tl1 counts that element's sites, in the structure's order.", "Our list of phases has no other structure of this formula, so none was compared.", "Dy is calculated as trivalent, with its 4f electrons held in the core, so their moment and levels are left out. Its PAW file is pslibrary's, regenerated with an added f projector that was set by agreement with VASP.", "Holding 4f in the core leaves false steps in formation energy from one lanthanide to the next. In our tests against measurement, and relative to La₂O₃, the sesquioxides in plain r²SCAN are bound too weakly by 0.4 eV for each Pr, 0.25 for Nd and 0.1 for Sm, and too strongly by up to 0.1 for Tb to Er and 0.2 for Tm. Gd's and Lu's, with 4f in the valence, are 0.15 and 0.2 too weak on that scale. The steps are smaller in alloys. The energy above the hull mostly cancels these steps. A frozen 4f shell overstates the lanthanides' contraction. In our r²SCAN tests against measured cells, insulators' volumes were typically 2% too large with Pr or Nd and 1 to 2% too small with Dy to Tm, against 0.5% too large with Y, La or Lu.", "The gap in r²SCAN is usually too narrow, but the 4f levels that are left out, above all Pr's and Tb's, can really lie inside a wide gap, and make the real one narrower still.", "With spin–orbit coupling a gap in r²SCAN is usually too narrow, so it needn't be nearer the real one than the gap without.", "Its values with spin–orbit coupling are our DFT code's without it, plus the changes that VASP finds in r²SCAN, since our DFT code can't add it with our PAW files that hold 4f electrons in the core."], "values": {"formation_energy_eV_per_atom": -1.707, "energy_above_hull_meV_per_atom": 16, "band_gap_eV": 2.93, "gap_is_direct": false, "least_direct_gap_eV": 2.96, "density_g_per_cm3": 7.67, "volume_Å3_per_atom": 18.42, "magnetic_order_without_4f_moments": "none", "formation_energy_with_spin_orbit_eV_per_atom": -1.67, "band_gap_with_spin_orbit_eV": 2.65, "least_direct_gap_with_spin_orbit_eV": 2.78, "dimensions_of_bonding": 3, "is_polar": false, "nearest_neighbours_Å": {"As–O": 1.77, "Dy–O": 2.26, "Tl–O": 2.97}, "neighbours": {"Tl1": "6 O at 2.99 Å", "Tl2": "9 O (6 at 2.97 and 3 at 3.01 Å)", "Dy": "6 O at 2.26 Å [DyO₆ octahedron]", "As": "3 O at 1.77 Å [AsO₃ trigonal pyramid]", "O": "1 As at 1.77 Å, 1 Dy at 2.26 Å and 4 Tl (2 at 2.97, 1 at 2.99 and 1 at 3.01 Å)"}, "shortest_distances_of_other_pairs_Å": {"Tl–Dy": 3.63}, "lowest_mixture_of_other_formulas": [{"formula": "DyAsO4", "space_group": "I4_1/amd", "share_of_atoms": 0.5, "formation_energy_eV_per_atom": -2.645, "structure_is_from": "the Materials Project"}, {"formula": "Tl3AsO4", "space_group": "P6_3", "share_of_atoms": 0.333, "formation_energy_eV_per_atom": -1.187, "structure_is_from": "the Materials Project"}, {"formula": "Tl2As", "space_group": "C2/m", "share_of_atoms": 0.125, "formation_energy_eV_per_atom": -0.037, "structure_is_by_analogy": true}, {"formula": "Tl", "share_of_atoms": 0.042}], "energy_above_that_mixture_meV_per_atom": 16}, "structure": {"cell": {"a": 5.928, "c": 7.262}, "sites": [["Tl", "1a", 0, 0, 0], ["Tl", "2d", "1/3", "2/3", 0.3223], ["Dy", "1b", 0, 0, 0.5], ["As", "2d", "1/3", "2/3", 0.7891], ["O", "6i", 0.1808, 0.8192, 0.6767]], "relaxed_in": "r²SCAN", "before_relaxation": {"source": "a calculated one from the Alexandria database", "space_group": "P-3m1", "cell": {"a": 6.015, "c": 7.357}, "sites": [["Tl", "1a", 0, 0, 0], ["Tl", "2d", "1/3", "2/3", 0.3214], ["Dy", "1b", 0, 0, 0.5], ["As", "2d", "1/3", "2/3", 0.7883], ["O", "6i", 0.1796, 0.8204, 0.6766]]}}, "notes_on_the_results": {"notes": ["Through its 6 O, Tl1 shares faces with 2 Dy, edges with 6 Tl, and corners with 6 Tl (Tl–O–Tl 173°) and 6 As. Through its 9 O, Tl2 shares faces with 3 Tl, 3 Dy and 1 As, edges with 3 Tl and 3 As, and corners with 9 Tl. Through its 6 O, Dy shares faces with 8 Tl, and corners with 6 As. Through its 3 O, As shares a face with 1 Tl, edges with 3 Tl, and corners with 3 Tl and 3 Dy.", "The formation energy is relative to hcp Tl, hcp Dy (taken without spin, though weak 5d moments would lower that metal by about 20 meV per atom in r²SCAN with 4f frozen), black As (not its usual form) and O₂ molecules.", "No moments survive from a start with parallel spins.", "The band gap is indirect, from M to L. The least direct gap lies at M.", "In VASP's r²SCAN, the gap with spin–orbit coupling is 2.66 eV, against 2.93 eV without it. Its band edges weren't searched for again with spin–orbit coupling, so its gap with that may be too wide."]}, "run_times": {"relaxation_and_ground_state": ["The learned potential PET-OMat, first guess at the structure, which DFT may not use (12 atoms): 12 s on 4 vCPUs (AMD EPYC).", "Our DFT code, r²SCAN single point, 2 runs (12 atoms): 13 s (240 k-points) and 18 s (4×4×4 k-mesh, spin-polarised) on 4 vCPUs (Intel Xeon).", "Our DFT code, r²SCAN relaxation (12 atoms, 4×4×4 k-mesh, 5 steps): 17 s on 4 vCPUs (Intel Xeon).", "Our DFT code, r²SCAN single point with band energies, 2 runs (12 atoms, 4×4×4 k-mesh): 15 s (bands at 38 k-points) and 18 s (bands at 12 k-points) on 4 vCPUs (Intel Xeon)."]}}